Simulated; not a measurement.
{"formula": "Au4Zn3", "space_group": "Im-3m", "property": "orbital make-up of the electronic states", "method": {"name": "r²SCAN, with Löwdin's projections of the states", "program": "our DFT code", "known_error": "In our tests on 61 crystals, our DFT code and VASP agreed within 0.05 eV on a centre and 1 point on a share nine times in ten, but another choice of orbitals often changes a share by 10 to 60% of itself, and typically moves a centre by 0.1 eV, or by 0.3 for an early metal's d and 0.7 for a metal's p."}, "notes": ["Our DFT code projects the states on free atoms' orbitals, made orthogonal by Löwdin's method, and our own script averages over energy, so counts and shares are approximate.", "A shell's centre is the mean energy of the middle 80% of its filled states, over all its element's atoms, and its marks are the means around their 10% and 90% points. Its count includes its share of the bonds, so a formally empty shell has one too.", "In our tests against measurement (in arXiv:1505.05245 and arXiv:2007.11150), r²SCAN put the d states of Zn and Cd 1.6 to 3.2 eV too high.", "Energies are from the Fermi level, and states are counted down to −12 eV, or −17 for Zn 3d. A shell may have gaps between its marks, so its centre is a mean and needn't be a level. Weight in a distant band can pull a mark far out, and the centre too.", "Densities of states are of both spins, and are converged to about 5%, except beside narrow peaks and in dips. Those at the Fermi level are averaged over about 0.1 eV, so beside a steep edge they take in its tail.", "These states are calculated without spin–orbit coupling, which would split Au 5d."], "caution": "Some of these results are doubtful; see the notes after them.", "structure": {"cell": {"a": 6.191}, "sites": [["Au", "8c", 0.25, 0.25, 0.25], ["Zn", "6b", 0, 0.5, 0.5]], "relaxed_in": "r²SCAN", "starting_structure": "a calculated one from the Open Quantum Materials Database"}, "values": {"filled_shells": {"Au 5d": {"electrons_per_atom": 9.8, "centre_eV": -4.76, "lower_mark_eV": -6.7, "upper_mark_eV": -3.4}, "Zn 3d": {"electrons_per_atom": 10.0, "centre_eV": -7.84, "lower_mark_eV": -8.3, "upper_mark_eV": -6.7}}, "states_at_the_fermi_level_per_eV_per_atom": 0.29, "mean_states_per_eV_per_atom_in_ranges_from_the_fermi_level": {"−1.5 to 0 eV": 0.28, "−0.3 to 0 eV": 0.27, "0 to 0.3 eV": 0.32, "0 to 1.5 eV": 0.27}, "shares_at_the_fermi_level_percent": {"Au 5d": 12, "Zn 3d": 1, "the rest": 87}, "states_at_the_fermi_level_per_eV_per_atom_of_its_element": {"Au 5d": 0.061, "Zn 3d": 0.007}}, "ground_state": {"method": "r²SCAN", "program": "our DFT code", "energy_above_hull_meV_per_atom": 36, "magnetic_order": "none"}, "notes_on_the_results": {"notes": ["Within 1.5 eV of the Fermi level the density of states, per eV and atom and averaged over about 0.1 eV, is highest (0.37) at −1.25 eV. Within 1.5 eV of the Fermi level it is lowest (0.14) at −0.90 eV.", "The rest of the states lies in shells that aren't named, such as most elements' outer s, or in no orbital, as between the atoms. At the Fermi level it is so large that the named shells are a poor description. Most metals' empty p shells aren't projected on, so their neighbours' counts and shares take in part of that weight.", "The remaining notes are on the crystal's structure and ground state.", "Another structure of this formula, one from Alexandria in space group R-3, lies 21 meV per atom below the crystal."]}, "run_times": {"this_property": ["Our DFT code, r²SCAN single point with density of states (7 atoms, 8×8×8 k-mesh, 15×15×15 k-mesh for the density of states): 19 s on 4 vCPUs (AMD EPYC)."]}}